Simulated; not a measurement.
{"formula": "Ba2Mg4Sn3Ge", "space_group": "P-4m2", "property": "Bader charges", "method": {"name": "r²SCAN, with Bader's analysis of the density", "program": "our DFT code", "known_error": "In our tests on over 100 crystals, our DFT code's and VASP's mean charges of an element differed by 0.01 e in the median, and by about 0.3 e at most, in perchlorates, where our DFT code's match a calculation with all the electrons."}, "notes": ["Sites are numbered by element in the order of the structure's list, and are given only where an element's atoms differ by 0.05 e or more.", "A Bader charge is not an oxidation state: in a salt it's usually smaller, and in an alloy it also counts how the atoms share the space.", "Our own script averages the atoms' charges, and gives any maximum of the density on a bond between two like atoms of a non-metal or metalloid to those atoms.", "Electrons between the atoms, as in an electride, count as an atom's unless the density has a maximum there.", "The values leave out spin–orbit coupling."], "values": {"mean_charges_e": {"Ba": 1.23, "Mg": 1.45, "Sn": -2.25, "Ge": -1.51}, "charges_of_unlike_sites_e": {"Sn1": -1.54, "Sn2": -2.61}, "mean_basin_volumes_Å3": {"Ba": 29.7, "Mg": 8.3, "Sn": 51.0, "Ge": 37.5}}, "structure": {"cell": {"a": 4.846, "c": 12.049}, "sites": [["Ba", "2g", 0, 0.5, 0.2581], ["Mg", "1a", 0, 0, 0], ["Mg", "1b", 0.5, 0.5, 0], ["Mg", "2g", 0, 0.5, 0.6263], ["Sn", "1c", 0.5, 0.5, 0.5], ["Sn", "2g", 0, 0.5, 0.8614], ["Ge", "1d", 0, 0, 0.5]], "relaxed_in": "r²SCAN", "starting_structure": "a calculated one from the Alexandria database"}, "ground_state": {"method": "r²SCAN", "program": "our DFT code", "energy_above_hull_meV_per_atom": 33, "magnetic_order": "none"}, "run_times": {"this_property": ["Our DFT code, r²SCAN single point with Bader charges (10 atoms, 300 k-points): 34 s on 4 vCPUs (AMD EPYC)."]}}